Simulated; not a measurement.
{"formula": "TaCo2B4", "space_group": "Immm", "property": "relaxed structure and formation energy", "method": {"name": "r²SCAN", "program": "dft", "known_error": "On alloys and other crystals with few anions or none in our tests, it missed measured formation enthalpies by 0.05 eV per atom and volumes by 1.5% on average. Its competing phases and elements may have used any of our builds. Put on one zero, their energies agreed within 0.13 meV per atom in nine of ten, but about one magnetic run in fifty ended in another state."}, "notes": ["A learned potential took the relaxation's first steps, and DFT finished it. No distortion of lower symmetry was looked for, except any that an order of spins or orbitals brings, so the crystal may be unstable against one.", "The values with spin–orbit coupling rest on a further run, with no atom moved. All the others leave it out.", "The hull is built from a list of measured and predicted phases of these elements, in the same method. Most of those were relaxed by a learned potential and then loosely by DFT, which in a few left the potential's cell as it was.", "In our tests the cohesive energies of 22 transition metals missed by 0.4 eV per atom on average, and a compound carries its elements' errors in proportion.", "The states at the Fermi level are averaged over about 0.1 eV.", "A label such as B1 counts that element's sites, in the structure's order.", "The formation energy is relative to bcc Ta, ferromagnetic fcc Co (lower in r²SCAN than its usual form) and α-rhombohedral B.", "Our list of phases has no other structure of this formula, so none was compared.", "r²SCAN puts the magnetic metals Cr, Fe and Co too low in energy beside many of their compounds, so one that has been made can seem unstable, most of all where that element is among its competing phases. In our tests, the formation energies of CoSb, Co₂P, Zr₂Co, HfCo₂, FeGe, FeSi and Cr₃Si lay about 0.1 to 0.2 eV per atom above measured ones, but those of Pt's alloys with Cr or Fe (CrPt₃, FePt, FePt₃ and Fe₃Pt) lay about as far below."], "structure": {"cell": {"a": 3.027, "b": 3.119, "c": 12.375}, "sites": [["Ta", "2a", 0, 0, 0], ["Co", "4j", 0.5, 0, 0.1865], ["B", "4i", 0, 0, 0.4245], ["B", "4j", 0.5, 0, 0.3479]], "relaxed_in": "r²SCAN", "before_relaxation": {"source": "a calculated one, made by putting other elements into a structure from the Materials Project or the Crystallography Open Database and relaxing it with the learned potential PET-OMat", "space_group": "Immm", "cell": {"a": 3.048, "b": 3.138, "c": 12.453}, "sites": [["Ta", "2a", 0, 0, 0], ["Co", "4j", 0.5, 0, 0.1866], ["B", "4i", 0, 0, 0.4242], ["B", "4j", 0.5, 0, 0.3488]]}}, "values": {"formation_energy_eV_per_atom": -0.477, "energy_above_hull_meV_per_atom": 13, "cohesive_energy_eV_per_atom": 6.5, "band_gap_eV": 0.0, "states_at_fermi_level_per_eV_per_atom": 0.24, "unenhanced_sommerfeld_coefficient_mJ_per_K2_per_mol_of_atoms": 0.57, "density_g_per_cm3": 9.72, "volume_Å3_per_atom": 8.35, "magnetic_order": "none", "formation_energy_with_spin_orbit_eV_per_atom": -0.474, "band_gap_with_spin_orbit_eV": 0.0, "states_at_fermi_level_with_spin_orbit_per_eV_per_atom": 0.25, "dimensions_of_bonding": 3, "is_polar": false, "nearest_neighbours_Å": {"B–B": 1.79, "Co–B": 2.0, "Ta–B": 2.37}, "neighbours": {"Ta": "12 B (8 at 2.37 and 4 at 2.44 Å), 4 Co at 2.76 Å and 4 Ta (2 at 3.03 and 2 at 3.12 Å)", "Co": "7 B (1 at 2.00, 2 at 2.08 and 4 at 2.21 Å), 4 Co at 2.68 Å and 2 Ta at 2.76 Å", "B1": "3 B (2 at 1.79 and 1 at 1.87 Å), 2 Co at 2.08 Å and 4 Ta at 2.37 Å", "B2": "2 B at 1.79 Å (116° apart), 5 Co (1 at 2.00 and 4 at 2.21 Å) and 2 Ta at 2.44 Å"}, "lowest_mixture_of_other_formulas": [{"formula": "CoB", "space_group": "Pnma", "share_of_atoms": 0.49, "formation_energy_eV_per_atom": -0.287, "structure_is_from": "the Materials Project"}, {"formula": "Ta5B12", "space_group": "R-3m", "share_of_atoms": 0.347, "formation_energy_eV_per_atom": -0.711, "structure_is_from": "our own calculations"}, {"formula": "TaCoB2", "space_group": "Pnma", "share_of_atoms": 0.163, "formation_energy_eV_per_atom": -0.63, "structure_is_from": "our own calculations"}], "energy_above_that_mixture_meV_per_atom": 13}, "notes_on_the_results": {"notes": ["The relaxed crystal is itself among the listed phases, one built by analogy with a form of TaMn₂B₄.", "No lower state came from starting with parallel or opposed spins."]}, "run_times": {"relaxation_and_ground_state": ["The learned potential PET-OMat, first guess at the structure, which DFT may not use (7 atoms): 11 s on 4 vCPUs (AMD EPYC).", "r²SCAN single point, 2 runs (7 atoms): 5 s (144 k-points, spin-polarised) and 9 s (1,600 k-points) on 4 vCPUs.", "r²SCAN relaxation (7 atoms, 576 k-points, 7 steps): 13 s on 4 vCPUs (AMD EPYC).", "r²SCAN single point, 7 runs (light settings): from 6 s (7 atoms, 512 k-points) to 20 s (14 atoms, 256 k-points, spin-polarised) on 4 vCPUs (AMD EPYC), summing to 74 s.", "r²SCAN single point, 3 runs (14 atoms, spin-polarised, light settings): from 5 s (256 k-points) to 12 s (288 k-points) on 16 vCPUs (AMD EPYC), summing to 26 s.", "r²SCAN single point with band energies (7 atoms, 800 k-points, bands at 571 k-points): 26 s on 4 vCPUs (Intel Xeon Platinum 8175M).", "r²SCAN single point with density of states (7 atoms, 405 k-points, 3,240-point k-mesh for the density of states): 13 s on 4 vCPUs (Intel Xeon Platinum 8488C).", "r²SCAN+SOC single point with density of states (7 atoms, 405 k-points, 3,240-point k-mesh for the density of states): 32 s on 4 vCPUs (Intel Xeon 6975P-C).", "Together these used 19 vCPU-minutes."]}}